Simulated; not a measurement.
{"title": "Electromigration barriers: the Ni adatom on NiAl(110)", "crystal": {"formula": "NiAl", "structure": "CsCl type", "space group": "Pm-3m (221)", "r²SCAN conventional cell's edges in Å, and its angles": [2.864, 2.864, 2.864, 90.0, 90.0, 90.0]}, "face": "An ideal cut, bare and relaxed, with no search for a reconstruction or segregation. It has Al and Ni outermost. Of the 5 densest lattice planes that were compared, this has the lowest r²SCAN surface energy, as the mean of a cut's two sides.", "method": "Plane-wave PAW DFT, in a periodic slab of 80 atoms, 8.2 Å thick, with its lowest layers held, about 15 Å of vacuum and a dipole correction, at the perfect crystal's lattice at 0 K, with no spin–orbit coupling or zero-point energy. The learned potential PET-MAD proposed the starting structures, and gives none of the values. Structures and vibrations are r²SCAN's, without spin, with 0.25 eV of Gaussian smearing and k-points about 0.21 Å⁻¹ apart. Energies are single points on an interpolated mesh that is twice as fine, extrapolated from 0.15 eV of smearing to none, each with a search for lower electronic and magnetic states at 0.32 Å⁻¹. PBEsol and RPBE take those structures, scaled to their own volumes of the crystal. The smooth cutoff's middle is 480 eV in r²SCAN and 360 eV in the others. The vibrations of form 2 and form 3 were run separately, in 6 minutes on an H100, and aren't among its listed runs.", "lab_check": "This method missed its lab check. The main method differed from 11 measured barriers of a metal's own adatom, on faces of Al, Cu, Ir, Rh and W, by 22% on average (9 too high), and gave no value for 1 more. Our limit for passing is 20%. Vacancies, formation energies and compounds' faces are unchecked.", "our_tests": "In r²SCAN, on pure metals, larger slabs moved 47 defects' easiest barriers on average by 5% of their mean size (0.29 eV at most, and 8 by over 10%), their formation energies by 10% (0.22 eV, and 22), and 39 activation energies by 4% (0.28 eV, and 7). Denser k-points moved barriers and activation energies by under 1% on average, and δD's prefactor by up to twofold. Compounds' faces weren't tested so. A search can miss a lower form or route. ", "about": "As this defect travels it carries 1 Ni atom with it. A migration barrier is the highest saddle of the lowest route found on which the defect advances without end, over the lowest form that has the same atoms, which needn't lie on that route. How much it carries depends on its number too, so the activation energy adds its formation energy, with atoms taken from or given to the bulk. That is an effective energy at 300 °C, with the chemical potentials that the bulk's single defects set at the exact composition. δD is its number per area in equilibrium, with its vibrations' entropy, times its diffusion coefficient and an atom's volume, on a terrace with no steps or thermal expansion. Neither δD nor the activation energy is given where it forms for under 0.15 eV in this slab, since a face with so cheap a defect wouldn't stay as it was cut. Rates are from classical harmonic transition-state theory, with the forms in equilibrium with each other, and are poor for barriers under about 0.15 eV. All methods use r²SCAN's vibrations of all the free atoms, in which any mode under 0.5 THz counts as that, but for a saddle's unstable one. Diffusion is that of a walk on the listed hops. A hop with no prefactor of its own takes that of r²SCAN's limiting one, and a form with no vibrations of its own takes the entropy of r²SCAN's lowest. The walk's count of parallel paths can be threefold off. The temperatures stand for a working chip, an accelerated test and the hottest step in making its wiring, at zero pressure. The current's force isn't calculated here. Lengths are in Å, volumes in Å³, charges in e and moments in μB. Bader charges are rough, and are left out where the program found their basins unstable.", "search": {"about": "The potential tried the extra atom's hops, alone and in exchange with a neighbour. The defect could have at most two further misplaced atoms or empty sites, within about 5 Å, and no deeper than 1.6 Å. It sought no saddle over 7 eV. r²SCAN screened the likely hops by single points, and refined the lowest routes by climbing-image elastic bands.", "on the potential": {"forms": 4, "elastic bands": 103}, "in r²SCAN": {"single points": 7, "relaxations": 4, "elastic bands": 1}}, "supercell": [[5.7275, -8.0999, 0.0], [5.7275, 8.0999, 0.0], [0.0, 0.0, 23.0]], "top layers of the clean face, in r²SCAN": {"Al": {"mean Bader charge": 1.49}, "Ni": {"mean Bader charge": -1.78}}, "forms, with energies over each method's lowest": [{"form": 1, "energy, eV": {"r²SCAN": 0.0, "PBEsol": 0.01, "RPBE": 0.0}, "in r²SCAN": {"parts": [{"part": "Ni adatom", "height over the top": 1.4, "straight beneath": "Al, 3.4 down", "neighbours": {"Ni": "2 at 2.27", "Al": "2 at 2.42"}, "Bader charge": -0.71, "moment": 0.47}], "structure": {"elements, in order": "Al16Ni16Al24Ni25", "positions": [[1.4319, 2.025, 6.5], [1.4319, 0.0, 8.525], [4.2956, -2.025, 6.5], [4.2956, -4.05, 8.525], [4.2956, 2.025, 6.5], [4.2956, 0.0, 8.525], [4.2956, 6.075, 6.5], [4.2956, 4.05, 8.525], [7.1594, -2.025, 6.5], [7.1594, -4.05, 8.525], [7.1594, 2.025, 6.5], [7.1594, 0.0, 8.525], [1.4319, -2.025, 6.5], [7.1594, 4.05, 8.525], [4.2956, -6.075, 6.5], [10.0232, 0.0, 8.525], [0.0, 0.0, 6.5], [5.7275, -6.075, 8.525], [2.8638, -4.05, 6.5], [2.8638, -2.025, 8.525], [2.8638, 0.0, 6.5], [2.8638, 2.025, 8.525], [2.8638, 4.05, 6.5], [8.5913, -2.025, 8.525], [5.7275, -4.05, 6.5], [5.7275, -2.025, 8.525], [5.7275, 0.0, 6.5], [5.7275, 2.025, 8.525], [5.7275, 4.05, 6.5], [5.7275, 6.075, 8.525], [8.5913, 0.0, 6.5], [8.5913, 2.025, 8.525], [1.4319, 2.0305, 10.5614], [1.4317, 0.0225, 12.577], [1.4317, 2.0622, 14.6903], [4.2987, -2.0259, 10.5458], [4.2519, -4.0493, 12.5407], [4.246, -1.9947, 14.6838], [4.2924, 2.0265, 10.5457], [4.2955, 0.0003, 12.5816], [4.3454, 1.9961, 14.6845], [4.2925, 6.074, 10.5457], [4.3392, 4.0507, 12.5397], [4.3453, 6.1052, 14.6848], [7.1595, -2.0299, 10.5613], [7.1593, -4.0496, 12.6733], [7.1592, -2.0593, 14.6894], [7.1593, 2.0203, 10.5334], [7.1595, -0.0211, 12.5766], [7.1596, 2.0048, 14.6723], [1.4317, -2.0198, 10.5334], [7.1593, 4.0506, 12.5536], [1.432, -2.0034, 14.6725], [4.2988, -6.0733, 10.5457], [10.0232, 0.0007, 12.5816], [4.2456, -6.1037, 14.684], [-0.0003, 0.0048, 10.5523], [5.7206, -6.0559, 12.5839], [0.0089, 0.0262, 14.4934], [2.8601, -4.0498, 10.5317], [2.8471, -2.0073, 12.54], [2.8182, -4.0492, 14.4835], [2.8639, 0.0046, 10.5525], [2.8709, 2.0439, 12.5838], [2.8548, 0.0266, 14.4932], [2.8494, 4.0504, 10.5701], [8.5985, -2.0427, 12.5837], [3.1089, 4.0506, 14.53], [5.7415, -4.0495, 10.5703], [5.7208, -2.0428, 12.5832], [5.4827, -4.0491, 14.5317], [5.7274, -0.0041, 10.5523], [5.7434, 2.0088, 12.5406], [5.7362, -0.0242, 14.4929], [5.7317, 4.0499, 10.5318], [5.7432, 6.0924, 12.5404], [5.7726, 4.0507, 14.4834], [8.5915, -0.0039, 10.5523], [8.5748, 2.0084, 12.5399], [8.5828, -0.0248, 14.4929], [1.4337, 4.053, 16.0678]]}}}, {"form": 2, "energy, eV": {"r²SCAN": 0.11, "PBEsol": 0.0, "RPBE": 0.2}, "in r²SCAN": {"parts": [{"part": "Ni on Al's site", "site's depth under the top": 0.0}, {"part": "Al adatom", "height over the top": 1.52, "straight beneath": "no atom", "neighbours": {"Ni": "1 at 2.28, 2 at 2.33"}}], "the parts' distances from each other, from an antisite's lattice site": [2.13], "its vibrations' entropy over form 1's, in k": 2.0, "its share of these defects at 300 °C": 0.61}}, {"form": 3, "energy, eV": {"r²SCAN": 0.2, "PBEsol": 0.28, "RPBE": 0.14}, "in r²SCAN": {"parts": [{"part": "Ni adatom", "height over the top": 1.51, "straight beneath": "Ni, 3.6 down", "neighbours": {"Al": "2 at 2.24", "Ni": "2 at 2.53"}, "moment": 0.58}], "its vibrations' entropy over form 1's, in k": 0.9, "its share of these defects at 300 °C": 0.02}}], "hops, with energies likewise": [{"hop": 1, "from form": 3, "to form": 1, "moves": ["Ni goes 2.48 Å"], "saddle, eV": {"r²SCAN": 0.42, "PBEsol": 0.51, "RPBE": 0.42}, "r²SCAN Vineyard prefactor from form 1, THz": 8.3}], "directions": {"along [001]": {"the hops in one period of r²SCAN's route, each in some orientation and sense": [1, 1], "limiting hop": {"r²SCAN": 1, "PBEsol": 1, "RPBE": 1}, "migration barrier, eV": {"r²SCAN": 0.42, "PBEsol": 0.51, "RPBE": 0.42, "spread": "0.09 eV, or 19% of their mean size"}, "activation energy, with its formation, eV": {"r²SCAN": 1.92, "PBEsol": 2.04, "RPBE": 1.67, "spread": "0.37 eV, or 20% of their mean size"}, "rates": {"r²SCAN unstable mode, i THz": 2.6, "r²SCAN Vineyard prefactor from form 1, in the fixed cell, THz": 8.3, "prefactor in a method with another limiting hop or lowest form, from r²SCAN's vibrations of those, as used, THz": {"PBEsol": 1.1}, "log10 of the passages over one such saddle each way, per second, over the number of defects in the lowest form": {"100 °C": {"r²SCAN": 7.2, "PBEsol": 5.2, "RPBE": 7.2, "spread": 2.0}, "300 °C": {"r²SCAN": 9.2, "PBEsol": 7.6, "RPBE": 9.2, "spread": 1.6}, "400 °C": {"r²SCAN": 9.8, "PBEsol": 8.3, "RPBE": 9.8}}}, "log10 of the defect's own diffusion coefficient at 300 °C, in cm²/s": {"r²SCAN": -6.3, "PBEsol": -7.8, "RPBE": -6.0}, "log10 of δD, in cm³/s": {"100 °C": {"r²SCAN": -36.2, "PBEsol": -37.8, "RPBE": -32.8, "spread": 5.0}, "300 °C": {"r²SCAN": -27.2, "PBEsol": -28.2, "RPBE": -24.9, "spread": 3.3}, "400 °C": {"r²SCAN": -24.7, "PBEsol": -25.5, "RPBE": -22.8, "spread": 2.7}}, "limiting saddle, in r²SCAN": {"moving atoms": [{"element": "Ni", "off the straight line": 0.2, "neighbours": {"Ni": "1 at 2.19, 1 at 2.79", "Al": "1 at 2.24, 1 at 2.80"}, "Bader charge": -0.46, "moment": 0.86}], "structure": {"elements, in order": "Al16Ni16Al24Ni25", "positions": [[1.4319, 2.025, 6.5], [1.4319, 0.0, 8.525], [4.2956, -2.025, 6.5], [4.2956, -4.05, 8.525], [4.2956, 2.025, 6.5], [4.2956, 0.0, 8.525], [4.2956, 6.075, 6.5], [4.2956, 4.05, 8.525], [7.1594, -2.025, 6.5], [7.1594, -4.05, 8.525], [7.1594, 2.025, 6.5], [7.1594, 0.0, 8.525], [1.4319, -2.025, 6.5], [7.1594, 4.05, 8.525], [4.2956, -6.075, 6.5], [10.0232, 0.0, 8.525], [0.0, 0.0, 6.5], [5.7275, -6.075, 8.525], [2.8638, -4.05, 6.5], [2.8638, -2.025, 8.525], [2.8638, 0.0, 6.5], [2.8638, 2.025, 8.525], [2.8638, 4.05, 6.5], [8.5913, -2.025, 8.525], [5.7275, -4.05, 6.5], [5.7275, -2.025, 8.525], [5.7275, 0.0, 6.5], [5.7275, 2.025, 8.525], [5.7275, 4.05, 6.5], [5.7275, 6.075, 8.525], [8.5913, 0.0, 6.5], [8.5913, 2.025, 8.525], [1.4294, 2.0248, 10.5467], [1.4443, -0.0031, 12.5686], [1.4679, 2.12, 14.6302], [4.2931, -2.0213, 10.5482], [4.2945, -4.0539, 12.5835], [4.2859, -2.0009, 14.685], [4.3001, 2.0291, 10.5497], [4.2827, 0.0049, 12.6211], [4.3123, 2.0179, 14.6707], [4.2954, 6.0707, 10.5367], [4.3093, 4.0424, 12.5675], [4.2838, 6.0339, 14.6627], [7.1503, -2.0254, 10.5411], [7.1448, -4.0437, 12.5846], [7.159, -2.0322, 14.6703], [7.1654, 2.0248, 10.5533], [7.1595, -0.0032, 12.5805], [7.1835, 2.0155, 14.6833], [1.4405, -2.0236, 10.5444], [7.176, 4.0433, 12.5931], [1.4373, -2.0558, 14.6975], [4.2929, -6.0789, 10.5444], [9.9957, -0.0099, 12.533], [4.3779, -6.1315, 14.7809], [0.0065, 0.0007, 10.5381], [5.7172, -6.0854, 12.5623], [2.8689, -4.0525, 10.5536], [2.8664, -2.0235, 12.5651], [2.8939, -4.0703, 14.518], [2.8724, 0.0063, 10.5573], [2.8561, 2.0276, 12.5638], [2.8057, 0.0099, 14.5662], [2.8564, 4.047, 10.556], [8.5806, -2.0372, 12.5376], [2.9012, 4.0681, 14.4712], [5.7215, -4.0514, 10.554], [5.715, -2.018, 12.5558], [5.6876, -4.0276, 14.4981], [5.7193, 0.0048, 10.5631], [5.74, 2.0203, 12.5612], [5.755, 0.0013, 14.5076], [5.7402, 4.0597, 10.5631], [5.734, 6.0711, 12.5464], [5.7417, 4.03, 14.4971], [8.5806, -0.0073, 10.5406], [8.6144, 2.0203, 12.5826], [8.5968, -0.0116, 14.4886], [-0.063, -0.149, 14.401], [0.7065, 0.76, 16.2443]]}}}, "across [001]": {"the hops in one period of r²SCAN's route, each in some orientation and sense": [1, 1], "limiting hop": {"r²SCAN": 1, "PBEsol": 1, "RPBE": 1}, "energies and rates": "the same as along [001]", "log10 of the defect's own diffusion coefficient at 300 °C, in cm²/s": {"r²SCAN": -6.0, "PBEsol": -7.5, "RPBE": -5.7}, "log10 of δD, in cm³/s": {"100 °C": {"r²SCAN": -35.9, "PBEsol": -37.5, "RPBE": -32.5, "spread": 5.0}, "300 °C": {"r²SCAN": -26.9, "PBEsol": -27.9, "RPBE": -24.6, "spread": 3.3}, "400 °C": {"r²SCAN": -24.4, "PBEsol": -25.2, "RPBE": -22.4, "spread": 2.8}}}}, "for reference, copper's adatom on (111), calculated alike": {"migration barrier, eV": {"r²SCAN": 0.05, "PBEsol": 0.05, "RPBE": 0.05}, "activation energy, with its formation, eV": {"r²SCAN": 0.94, "PBEsol": 0.99, "RPBE": 0.75}}, "doubts": ["Some of these results are doubtful; see the notes after them."], "notes_on_the_results": {"doubts": ["The search found other magnetic states, lower by up to 0.09 eV in r²SCAN. Their energies are used, but their structures weren't relaxed again. r²SCAN tends to overstate metals' magnetism."]}, "run_times": ["r²SCAN relaxation of the crystal, and its stresses in each functional, in the DFT code (2 atoms): 17 s on 16 vCPUs (AMD EPYC).", "r²SCAN relaxation of the clean face in the DFT code (10 atoms): 8 s on 16 vCPUs (AMD EPYC).", "r²SCAN relaxation, 5 runs (80 to 81 atoms): 9 to 15 s each on one H200.", "r²SCAN single point, with a search for lower electronic states, in the DFT code, 5 runs (80 to 81 atoms): 19 to 28 s each on one H200.", "PBEsol single point, with a search for lower electronic states, in the DFT code, 5 runs (80 to 81 atoms): 14 to 18 s each on one H200.", "RPBE single point, with a search for lower electronic states, in the DFT code, 5 runs (80 to 81 atoms): 12 to 20 s each on one H200.", "r²SCAN vibrations in the DFT code, 3 runs (80 to 81 atoms): 23 to 341 s each on one H200.", "search for forms and paths on a learned potential (81 atoms): 435 s on 16 vCPUs (AMD EPYC).", "r²SCAN single points on proposed structures in the DFT code, 2 runs (81 atoms): 9 to 14 s each on one H200.", "r²SCAN climbing-image elastic band in the DFT code (81 atoms): 28 s on one H200."]}